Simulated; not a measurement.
{"formula": "Cd(VO)2(PO4)2", "space_group": "P2_1/c", "property": "electric field gradients and quadrupole couplings", "method": {"name": "r²SCAN+U (U = 1 eV on V)", "program": "dft", "known_error": "In our tests on 74 crystals, none a known magnet or with a U, 83 quadrupole couplings lay typically 10% from the measured ones, but small ones can be far off, and in four salts with nearly degenerate d orbitals Fe's Mössbauer splittings were mostly 1.6 to 3 times too large."}, "notes": ["The gradients are for atoms at rest. Vzz is the tensor's principal value of largest size. A coupling is the size of eQVzz/h, for the isotope's tabulated quadrupole moment Q (Stone, IAEA, INDC(NDS)-0833, 2021). A site's number counts its element's sites in the structure's order.", "The gradients are those of the magnetic state, whose order, uneven filling of the orbitals or slight distortion can give a site a gradient or an asymmetry that the structure's symmetry forbids. Where it makes a site's atoms differ, the largest is given. An NQR line leaves out the hyperfine field of that order, which would split it.", "The remaining notes are on the crystal's structure and ground state.", "r²SCAN+U can choose the wrong magnetic order, or give one to a crystal that really has none.", "A U can give moments to a compound with one d electron that really has none, as it does the metal SrVO₃, and VO₂, whose ions really pair."], "caution": "Some of these results are doubtful; see the notes after them.", "structure": {"cell": {"a": 5.179, "b": 7.963, "c": 17.224, "beta": 92.83}, "sites": [["Cd", "4e", 0.0944, 0.2239, 0.1829], ["V", "4e", 0.1583, 0.6258, 0.569], ["V", "4e", 0.457, 0.0332, 0.3518], ["P", "4e", 0.3348, 0.0628, 0.8151], ["P", "4e", 0.3595, 0.2323, 0.5154], ["O", "4e", 0.0949, 0.0109, 0.8596], ["O", "4e", 0.1353, 0.1371, 0.0111], ["O", "4e", 0.2051, 0.6951, 0.1103], ["O", "4e", 0.2321, 0.5926, 0.8171], ["O", "4e", 0.3016, 0.5203, 0.2352], ["O", "4e", 0.3225, 0.2452, 0.3002], ["O", "4e", 0.3257, 0.106, 0.4496], ["O", "4e", 0.3278, 0.1437, 0.5951], ["O", "4e", 0.3828, 0.6771, 0.4847], ["O", "4e", 0.4141, 0.5078, 0.642]], "relaxed_in": "r²SCAN+U (U = 1 eV on V)", "starting_structure": "a measured one from the Crystallography Open Database"}, "values": {"sites": {"Cd": {"Vzz_1e21_V_per_m2": -3.97, "asymmetry": 0.52}, "V1": {"Vzz_1e21_V_per_m2": 4.84, "asymmetry": 0.18, "Vzz_axis": "at 17° to its shortest bond (to O)", "isotope": "51V", "quadrupole_coupling_size_MHz": 6.08, "highest_NQR_line_MHz": 1.3}, "V2": {"Vzz_1e21_V_per_m2": 5.27, "asymmetry": 0.44, "Vzz_axis": "towards a neighbouring O", "isotope": "51V", "quadrupole_coupling_size_MHz": 6.63, "highest_NQR_line_MHz": 1.39}, "P1": {"Vzz_1e21_V_per_m2": 1.32, "asymmetry": 0.68}, "P2": {"Vzz_1e21_V_per_m2": 1.48, "asymmetry": 0.74}, "O1": {"Vzz_1e21_V_per_m2": 9.09, "asymmetry": 0.97, "isotope": "17O", "quadrupole_coupling_size_MHz": 5.63, "highest_NQR_line_MHz": 1.5}, "O2": {"Vzz_1e21_V_per_m2": 8.92, "asymmetry": 0.79, "isotope": "17O", "quadrupole_coupling_size_MHz": 5.52, "highest_NQR_line_MHz": 1.51}, "O3": {"Vzz_1e21_V_per_m2": 1.26, "asymmetry": 0.98, "isotope": "17O", "quadrupole_coupling_size_MHz": 0.78, "highest_NQR_line_MHz": 0.207}, "O4": {"Vzz_1e21_V_per_m2": 1.73, "asymmetry": 0.38, "isotope": "17O", "quadrupole_coupling_size_MHz": 1.07, "highest_NQR_line_MHz": 0.312}, "O5": {"Vzz_1e21_V_per_m2": 8.76, "asymmetry": 0.25, "isotope": "17O", "quadrupole_coupling_size_MHz": 5.42, "highest_NQR_line_MHz": 1.61}, "O6": {"Vzz_1e21_V_per_m2": 8.93, "asymmetry": 0.98, "isotope": "17O", "quadrupole_coupling_size_MHz": 5.53, "highest_NQR_line_MHz": 1.47}, "O7": {"Vzz_1e21_V_per_m2": 10.0, "asymmetry": 0.25, "isotope": "17O", "quadrupole_coupling_size_MHz": 6.21, "highest_NQR_line_MHz": 1.84}, "O8": {"Vzz_1e21_V_per_m2": 9.1, "asymmetry": 0.79, "isotope": "17O", "quadrupole_coupling_size_MHz": 5.63, "highest_NQR_line_MHz": 1.54}, "O9": {"Vzz_1e21_V_per_m2": 9.54, "asymmetry": 0.34, "isotope": "17O", "quadrupole_coupling_size_MHz": 5.9, "highest_NQR_line_MHz": 1.73}, "O10": {"Vzz_1e21_V_per_m2": 9.6, "asymmetry": 0.66, "isotope": "17O", "quadrupole_coupling_size_MHz": 5.94, "highest_NQR_line_MHz": 1.66}}}, "ground_state": {"method": "r²SCAN+U", "program": "dft", "energy_above_hull_meV_per_atom": 0, "magnetic_order": "ferromagnetic", "kind_of_order_is_decided_in_this_method": false}, "notes_on_the_results": {"notes": ["By Löwdin's projections, V1's d orbitals hold 3.18 electrons, and dxy + dx²−y² − (dxz + dyz)/2 − dz² is +0.27, with z along the axis of Vzz; V2's d orbitals hold 3.17 electrons, and dxy + dx²−y² − (dxz + dyz)/2 − dz² is +0.37, with z along the axis of Vzz. These counts move charge from anions to cations, so they compare only between sites with like neighbours, and to about 0.03 electron. A positive imbalance makes Vzz more positive, but uneven p orbitals, which aren't counted, often outweigh it.", "Where the asymmetry is near 1, Vzz's sign and axis say little.", "The remaining notes are on the crystal's structure and ground state.", "The magnetic order is undecided, since the lowest states are too close to rank with confidence.", "The gap depends on the order: in r²SCAN+U and on the same k-points, another state, with opposed spins and no net moment, has a gap that is 0.17 eV wider.", "The electrons with a U may settle in several states, and this is the lowest that a search found in this cell."]}, "run_times": {"this_property": ["r²SCAN+U single point with electric field gradients (60 atoms, 64 k-points, spin-polarised): 2.9 min on 16 vCPUs (Intel Xeon).", "r²SCAN+U single point (60 atoms, 64 k-points, spin-polarised): 3.7 min on 16 vCPUs (Intel Xeon).", "Together these used 1.8 vCPU-hours."]}}